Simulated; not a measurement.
{"material": "amorphous Hf₆₈Ba₁₉Al₁₃ oxynitride with 31% N", "nominal_atomic_percent": {"Al": 5.18, "Ba": 7.57, "Hf": 27.08, "N": 18.65, "O": 41.52}, "how_its_cells_were_made": "The learned potential PET-MAD-S 1.6 cooled 6 melts of about 101 atoms (starting temperature 4400 to 4500 K) at 97 to 99 K/ps, with its pressure corrected to DFT's, to 45% of their starting temperature, and then to 300 K in a few ps. VASP, in r²SCAN+rVV10 without spin, then relaxed each glass's atoms and volume at 0 K. Springs kept the hot anions from pairing. So fast a quench leaves more disorder than a real glass has, and the composition may really crystallise or unmix.", "cell": "Number 6 of 6. One cell's values scatter about the glass's.", "atoms_in_the_cell": {"Al": 5, "Ba": 8, "Hf": 28, "N": 19, "O": 43}, "structure": {"method": "A learned potential's quench, last relaxed in r²SCAN+rVV10 by our DFT code.", "cubic_cell_side_angstrom": 11.456, "positions_angstrom": {"Al": [[4.02, 8.98, 1.1], [9.76, 7.84, 1.38], [9.29, 4.97, 9.31], [4.14, 3.16, 8.49], [5.35, 4.38, 1.9]], "Ba": [[4.8, 2.03, 5.31], [2.97, 0.11, 10.31], [2.06, 5.8, 3.23], [10.51, 4.65, 1.28], [6.94, 2.85, 10.84], [1.03, 8.35, 7.01], [7.88, 8.09, 6.93], [8.41, 1.93, 3.18]], "Hf": [[2.63, 3.39, 0.3], [7.46, 9.95, 2.68], [2.28, 10.53, 3.83], [0.79, 2.65, 4.24], [7.16, 6.62, 2.07], [9.65, 2.42, 6.81], [3.66, 7.98, 9.82], [6.19, 9.9, 10.84], [4.26, 9.9, 7.16], [7.2, 4.1, 7.55], [0.72, 5.77, 9.44], [10.74, 5.18, 5.85], [4.83, 0.8, 1.95], [9.79, 10.97, 7.95], [7.59, 5.13, 4.73], [9.55, 8.24, 10.08], [4.43, 8.21, 4.32], [6.51, 6.58, 10.41], [6.78, 0.75, 8.17], [9.6, 10.82, 0.71], [10.64, 11.0, 4.55], [1.15, 8.95, 1.35], [4.58, 6.46, 6.88], [1.25, 0.78, 6.92], [2.02, 4.0, 6.72], [10.29, 7.8, 4.21], [0.5, 1.35, 1.42], [10.42, 1.78, 10.13]], "N": [[5.8, 2.66, 7.97], [3.03, 8.72, 2.69], [5.23, 7.98, 0.02], [0.77, 5.4, 7.43], [2.53, 8.97, 11.4], [10.02, 1.45, 0.71], [4.89, 10.61, 0.81], [10.64, 9.02, 0.3], [0.22, 2.91, 6.22], [9.33, 10.75, 2.82], [8.14, 3.4, 5.6], [6.42, 5.58, 6.39], [10.3, 6.43, 9.75], [9.14, 6.37, 5.24], [7.78, 10.03, 0.69], [8.58, 1.82, 8.45], [3.68, 6.59, 5.09], [7.48, 5.04, 9.38], [1.33, 0.59, 4.89]], "O": [[3.68, 4.54, 1.5], [0.92, 1.87, 10.9], [10.12, 9.01, 8.38], [2.54, 10.89, 7.7], [5.38, 0.05, 6.82], [6.18, 8.21, 3.11], [9.62, 9.28, 5.28], [5.45, 8.46, 6.15], [2.74, 2.29, 7.66], [0.45, 9.45, 3.89], [5.01, 6.55, 9.13], [7.51, 8.27, 9.74], [2.53, 3.6, 4.81], [3.74, 0.42, 3.5], [3.88, 3.11, 10.21], [6.48, 0.18, 3.15], [1.77, 7.33, 9.49], [11.18, 1.23, 8.25], [11.11, 4.34, 4.01], [3.75, 4.68, 7.61], [9.81, 11.2, 10.03], [10.96, 1.39, 3.28], [6.29, 0.35, 10.02], [7.88, 10.58, 7.68], [11.24, 7.24, 2.19], [0.31, 6.77, 5.09], [6.29, 5.31, 0.65], [1.29, 4.72, 11.05], [9.85, 3.67, 10.36], [3.28, 9.66, 5.31], [8.52, 6.96, 0.44], [3.45, 8.04, 7.73], [9.47, 0.72, 5.78], [11.39, 10.68, 6.67], [5.93, 5.34, 3.27], [9.5, 4.45, 7.6], [8.39, 5.2, 2.73], [3.15, 1.55, 1.02], [5.83, 2.67, 1.89], [8.7, 8.01, 2.77], [4.69, 9.7, 9.23], [1.15, 10.92, 1.74], [1.19, 3.12, 2.06]]}}, "density": {"method": "The volume that VASP's r²SCAN+rVV10 gave after the learned potential's quench.", "known_error": "It was 4% from the measured density (root mean square) in 45 oxide glasses and dense films.", "g_per_cm3": 7.94}, "thermal_conductivity": {"method": "Calculated by the harmonic theory of Allen and Feldman, in r²SCAN+rVV10 without spin, by our plane-wave PAW DFT code. That relaxed the cell's atoms again at its volume, to 0.003 eV/Å, and found its force constants by perturbation theory, at 500 eV and Γ. They were interpolated to 4×4×4 wavevectors, with the long-ranged forces of the Born charges. A mode's diffusivity sums its couplings to the others by the heat flux, and we gave that sum's delta function a Gaussian's standard deviation of 1 meV, which is four spacings of the lower half of the modes. The modes have Bose–Einstein statistics, and the structure is frozen at every temperature. Anharmonicity, the long free paths of sound waves, any electrons' heat and a film's interfaces are left out.", "known_error": "It usually reads low, and it failed its check on films. For about 55 bulk oxide glasses at room temperature, it gave a median 0.8 of the measured value, and 0.65 to 1.1 for eight in ten. About a quarter of those were measured as diffusivities, which we multiplied by our own heat capacities. For 19 oxide and nitride films the median was 0.8 too, but that range was 0.5 to 1.6, and it predicted the changes between one laboratory's films no better than assuming none. In–Zn and In–Ga–Zn oxides read 0.45 to 0.75, and no oxide of Hf or Zr could be checked. Other temperatures are nearly unchecked, and the cold values can be much lower still, as Si₃N₄'s was at 100 K.", "at_300_k_w_per_m_k": 0.634, "along_x_y_and_z_at_300_k_w_per_m_k": [0.599, 0.648, 0.655], "by_temperature_w_per_m_k": {"100 K": 0.345, "150 K": 0.451, "200 K": 0.531, "250 K": 0.591, "300 K": 0.634, "400 K": 0.69, "500 K": 0.721, "600 K": 0.741}}, "dielectric_response": {"method": "Perturbation theory in r²SCAN+rVV10 by our DFT code, on a shifted 2×2×2 mesh, with the ions' part from the harmonic modes at Γ. One soft mode can dominate that part in a cell.", "known_error": "These weren't themselves checked against measurements. In 356 oxide cells both constants were a median 2% above those of a method in VASP, whose static constant erred by about 25% against measured oxides. That one was 1.6 to 1.8 times too high for five of nine films with much La or Zr, and only 0.4 to 0.6 of the four highest measured constants, those of Nb₂O₅, SrTa₂O₆, LaLuO₃ and a bismuth borate.", "electronic_dielectric_constant": 4.58, "static_dielectric_constant": 17.6, "mean_born_charges_e": {"Al": 2.69, "Ba": 2.77, "Hf": 4.57, "N": -3.0, "O": -2.48}}, "run_times": ["r²SCAN+rVV10 relaxation, perturbation theory with a field and Allen–Feldman sums in our DFT code (103 atoms): 1,199 s on 16 vCPUs (AMD EPYC)."]}